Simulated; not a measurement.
{"series": "On InF₃(01-12), one In atom takes one acnac after another", "what_changes": "their number", "about": "These values are gathered from the members' own records, and the series may have further members that aren't given here. A pair of members is compared in the methods that have both. The methods disagree on it if two put it in opposite orders, each by more than any stated margin, and it's otherwise too close to tell if one is within that margin. Signs are counted likewise. A percentage is null where the mean size is within the margin. Agreement between methods doesn't show that they're right.", "quantities": [{"quantity": "the energy to take up the last ligand from its acid, in eV", "methods_and_checks": ["A model of a step in thermal atomic layer etching. Materials and reagents are varied systematically, so this pair needn't be a known or workable etch. Each value is the energy of its equation's right side less the left, so a large positive one is a very unfavourable step. What isn't in square brackets is a gas. Each gas is the one written molecule, though some would condense or form dimers, as those of Al and Ga do strongly. Plane-wave PAW DFT, with no zero-point terms. Learned potentials proposed the structures, r²SCAN+rVV10 converged them, and any other method is a single point on those. RPBE has no dispersion term, so can put a state that dispersion binds, as it does a large adsorbed molecule, far too high. This sort missed our check against the temperatures at which chlorosilanes and TiCl₄ begin to etch fluoride powders, which tests only an order. Over 17 cases, the energy of an atom's whole removal from one flat face in r²SCAN+rVV10 put 28 of 38 like pairs (74%) in the measured order, where the mark was 75% and chance gives 50%. Those cases rest on seven slabs, and no other ligand or sort of surface was tested. With two or more ligands on the atom, one search alone can miss a far lower form. "], "members": [{"member": "1", "note": "[surface] + Hacnac → [In with 1 acnac] + HF. acnac is 4-iminopent-2-en-2-olate.", "r²SCAN+rVV10": -0.46, "HSE06-D3(BJ)": -0.48, "rev-vdW-DF2": -0.41, "RPBE": 0.3, "ωB97M-V": -0.52}, {"member": "2", "note": "[In with 1 acnac] + Hacnac → [In with 2 acnac] + HF. With 2 acnac, 1 of the surface's own F has gone to a new site, and that state's energy includes this, on which the methods can differ much. acnac is 4-iminopent-2-en-2-olate. By a learned potential, the surface with 2 acnac on its In atom and 2 F fewer is metastable by about 0.2 eV. Its own record lists a doubt.", "r²SCAN+rVV10": -0.09, "HSE06-D3(BJ)": -0.16, "rev-vdW-DF2": -0.07, "RPBE": 1.04, "ωB97M-V": -0.16}, {"member": "3", "note": "[In with 2 acnac] + Hacnac → [In with 3 acnac] + HF. With 2 acnac, 1 of the surface's own F has gone to a new site, and that state's energy includes this, on which the methods can differ much. With 3 acnac, 3 of the surface's own F have gone to new sites, and that state's energy includes this, on which the methods can differ much. acnac is 4-iminopent-2-en-2-olate. By a learned potential, the surface with 3 acnac on its In atom and 3 F fewer is metastable by about 0.8 eV. Its own record lists a doubt.", "r²SCAN+rVV10": 0.66, "HSE06-D3(BJ)": 0.56, "rev-vdW-DF2": 0.65, "RPBE": 2.22, "ωB97M-V": 0.46}], "agreement": {"margin": 0.03, "all methods but RPBE": {"on_each_member's_sign": {"agree": 3, "disagree": 0}, "on_each_pair's_order": {"agree": 3, "disagree": 0}}, "all methods": {"on_each_member's_sign": {"agree": 1, "disagree": 2}, "on_each_pair's_order": {"agree": 3, "disagree": 0}}, "HSE06-D3(BJ) against r²SCAN+rVV10": {"on_each_member's_sign": {"agree": 3, "disagree": 0}, "on_each_pair's_order": {"agree": 3, "disagree": 0}, "mean_difference": -0.0633, "mean_absolute_difference_as_percent_of_the_mean_size": 15.7, "mean_absolute_difference_in_changes_between_members_as_percent_of_their_mean_size": 7.1}, "rev-vdW-DF2 against r²SCAN+rVV10": {"on_each_member's_sign": {"agree": 3, "disagree": 0}, "on_each_pair's_order": {"agree": 3, "disagree": 0}, "mean_difference": 0.02, "mean_absolute_difference_as_percent_of_the_mean_size": 6.6, "mean_absolute_difference_in_changes_between_members_as_percent_of_their_mean_size": 5.4}, "ωB97M-V against r²SCAN+rVV10": {"on_each_member's_sign": {"agree": 3, "disagree": 0}, "on_each_pair's_order": {"agree": 3, "disagree": 0}, "mean_difference": -0.11, "mean_absolute_difference_as_percent_of_the_mean_size": 27.3, "mean_absolute_difference_in_changes_between_members_as_percent_of_their_mean_size": 12.5}, "RPBE against r²SCAN+rVV10": {"on_each_member's_sign": {"agree": 1, "disagree": 2}, "on_each_pair's_order": {"agree": 3, "disagree": 0}, "mean_difference": 1.15, "mean_absolute_difference_as_percent_of_the_mean_size": 285.1, "mean_absolute_difference_in_changes_between_members_as_percent_of_their_mean_size": 71.4}}}, {"quantity": "the energy for the atom to leave with its ligands, in eV", "methods_and_checks": ["A model of a step in thermal atomic layer etching. Materials and reagents are varied systematically, so this pair needn't be a known or workable etch. Each value is the energy of its equation's right side less the left, so a large positive one is a very unfavourable step. What isn't in square brackets is a gas. Each gas is the one written molecule, though some would condense or form dimers, as those of Al and Ga do strongly. Plane-wave PAW DFT, with no zero-point terms. Learned potentials proposed the structures, r²SCAN+rVV10 converged them, and any other method is a single point on those. RPBE has no dispersion term, so can put a state that dispersion binds, as it does a large adsorbed molecule, far too high. This sort missed our check against the temperatures at which chlorosilanes and TiCl₄ begin to etch fluoride powders, which tests only an order. Over 17 cases, the energy of an atom's whole removal from one flat face in r²SCAN+rVV10 put 28 of 38 like pairs (74%) in the measured order, where the mark was 75% and chance gives 50%. Those cases rest on seven slabs, and no other ligand or sort of surface was tested. With two or more ligands on the atom, one search alone can miss a far lower form. "], "members": [{"member": "1", "note": "[In with 1 acnac] → [vacancy] + InF₂(acnac).", "r²SCAN+rVV10": 4.36, "HSE06-D3(BJ)": 3.91, "rev-vdW-DF2": 3.44, "RPBE": 1.57, "ωB97M-V": 4.2}, {"member": "2", "note": "[In with 2 acnac] → [vacancy] + InF(acnac)₂. With 2 acnac, 1 of the surface's own F has gone to a new site, and that state's energy includes this, on which the methods can differ much. By a learned potential, the surface with 2 acnac on its In atom and 2 F fewer is metastable by about 0.2 eV. Its own record lists a doubt.", "r²SCAN+rVV10": 4.11, "HSE06-D3(BJ)": 3.75, "rev-vdW-DF2": 3.29, "RPBE": 0.54, "ωB97M-V": 4.01}, {"member": "3", "note": "[In with 3 acnac] → [vacancy] + In(acnac)₃. With 3 acnac, 3 of the surface's own F have gone to new sites, and that state's energy includes this, on which the methods can differ much. By a learned potential, the surface with 3 acnac on its In atom and 3 F fewer is metastable by about 0.8 eV. Its own record lists a doubt.", "r²SCAN+rVV10": 3.53, "HSE06-D3(BJ)": 3.29, "rev-vdW-DF2": 2.81, "RPBE": -1.21, "ωB97M-V": 3.59}], "agreement": {"margin": 0.03, "all methods but RPBE": {"on_each_member's_sign": {"agree": 3, "disagree": 0}, "on_each_pair's_order": {"agree": 3, "disagree": 0}}, "all methods": {"on_each_member's_sign": {"agree": 2, "disagree": 1}, "on_each_pair's_order": {"agree": 3, "disagree": 0}}, "HSE06-D3(BJ) against r²SCAN+rVV10": {"on_each_member's_sign": {"agree": 3, "disagree": 0}, "on_each_pair's_order": {"agree": 3, "disagree": 0}, "mean_difference": -0.35, "mean_absolute_difference_as_percent_of_the_mean_size": 8.8, "mean_absolute_difference_in_changes_between_members_as_percent_of_their_mean_size": 25.3}, "rev-vdW-DF2 against r²SCAN+rVV10": {"on_each_member's_sign": {"agree": 3, "disagree": 0}, "on_each_pair's_order": {"agree": 3, "disagree": 0}, "mean_difference": -0.82, "mean_absolute_difference_as_percent_of_the_mean_size": 20.5, "mean_absolute_difference_in_changes_between_members_as_percent_of_their_mean_size": 24.1}, "ωB97M-V against r²SCAN+rVV10": {"on_each_member's_sign": {"agree": 3, "disagree": 0}, "on_each_pair's_order": {"agree": 3, "disagree": 0}, "mean_difference": -0.0667, "mean_absolute_difference_as_percent_of_the_mean_size": 2.7, "mean_absolute_difference_in_changes_between_members_as_percent_of_their_mean_size": 26.5}, "RPBE against r²SCAN+rVV10": {"on_each_member's_sign": {"agree": 2, "disagree": 1}, "on_each_pair's_order": {"agree": 3, "disagree": 0}, "mean_difference": -3.7, "mean_absolute_difference_as_percent_of_the_mean_size": 92.5, "mean_absolute_difference_in_changes_between_members_as_percent_of_their_mean_size": 234.9}}}, {"quantity": "the energy of the whole removal from this site, in eV", "methods_and_checks": ["A model of a step in thermal atomic layer etching. Materials and reagents are varied systematically, so this pair needn't be a known or workable etch. Each value is the energy of its equation's right side less the left, so a large positive one is a very unfavourable step. What isn't in square brackets is a gas. Each gas is the one written molecule, though some would condense or form dimers, as those of Al and Ga do strongly. Plane-wave PAW DFT, with no zero-point terms. Learned potentials proposed the structures, r²SCAN+rVV10 converged them, and any other method is a single point on those. RPBE has no dispersion term, so can put a state that dispersion binds, as it does a large adsorbed molecule, far too high. This sort missed our check against the temperatures at which chlorosilanes and TiCl₄ begin to etch fluoride powders, which tests only an order. Over 17 cases, the energy of an atom's whole removal from one flat face in r²SCAN+rVV10 put 28 of 38 like pairs (74%) in the measured order, where the mark was 75% and chance gives 50%. Those cases rest on seven slabs, and no other ligand or sort of surface was tested. With two or more ligands on the atom, one search alone can miss a far lower form. "], "members": [{"member": "1", "note": "[surface] + Hacnac → [vacancy] + InF₂(acnac) + HF.", "r²SCAN+rVV10": 3.89, "HSE06-D3(BJ)": 3.43, "rev-vdW-DF2": 3.03, "RPBE": 1.87, "ωB97M-V": 3.68}, {"member": "2", "note": "[surface] + 2 Hacnac → [vacancy] + InF(acnac)₂ + 2 HF. Its own record lists a doubt.", "r²SCAN+rVV10": 3.56, "HSE06-D3(BJ)": 3.11, "rev-vdW-DF2": 2.81, "RPBE": 1.88, "ωB97M-V": 3.33}, {"member": "3", "note": "[surface] + 3 Hacnac → [vacancy] + In(acnac)₃ + 3 HF. Its own record lists a doubt.", "r²SCAN+rVV10": 3.64, "HSE06-D3(BJ)": 3.21, "rev-vdW-DF2": 2.98, "RPBE": 2.34, "ωB97M-V": 3.37}], "agreement": {"margin": 0.03, "all methods but RPBE": {"on_each_member's_sign": {"agree": 3, "disagree": 0}, "on_each_pair's_order": {"agree": 3, "disagree": 0}}, "all methods": {"on_each_member's_sign": {"agree": 3, "disagree": 0}, "on_each_pair's_order": {"agree": 1, "disagree": 1, "too_close_to_tell": 1}}, "HSE06-D3(BJ) against r²SCAN+rVV10": {"on_each_member's_sign": {"agree": 3, "disagree": 0}, "on_each_pair's_order": {"agree": 3, "disagree": 0}, "mean_difference": -0.447, "mean_absolute_difference_as_percent_of_the_mean_size": 12.1, "mean_absolute_difference_in_changes_between_members_as_percent_of_their_mean_size": 9.1}, "rev-vdW-DF2 against r²SCAN+rVV10": {"on_each_member's_sign": {"agree": 3, "disagree": 0}, "on_each_pair's_order": {"agree": 3, "disagree": 0}, "mean_difference": -0.757, "mean_absolute_difference_as_percent_of_the_mean_size": 20.5, "mean_absolute_difference_in_changes_between_members_as_percent_of_their_mean_size": 60.6}, "ωB97M-V against r²SCAN+rVV10": {"on_each_member's_sign": {"agree": 3, "disagree": 0}, "on_each_pair's_order": {"agree": 3, "disagree": 0}, "mean_difference": -0.237, "mean_absolute_difference_as_percent_of_the_mean_size": 6.4, "mean_absolute_difference_in_changes_between_members_as_percent_of_their_mean_size": 18.2}, "RPBE against r²SCAN+rVV10": {"on_each_member's_sign": {"agree": 3, "disagree": 0}, "on_each_pair's_order": {"agree": 1, "disagree": 1, "too_close_to_tell": 1}, "mean_difference": -1.67, "mean_absolute_difference_as_percent_of_the_mean_size": 45.1, "mean_absolute_difference_in_changes_between_members_as_percent_of_their_mean_size": 218.2}}}, {"quantity": "the energy of the whole removal from the bulk crystal, in eV", "methods_and_checks": ["A model of a step in thermal atomic layer etching. Materials and reagents are varied systematically, so this pair needn't be a known or workable etch. Each value is the energy of its equation's right side less the left, so a large positive one is a very unfavourable step. What isn't in square brackets is a gas. Each gas is the one written molecule, though some would condense or form dimers, as those of Al and Ga do strongly. Plane-wave PAW DFT, with no zero-point terms. Learned potentials proposed the structures, r²SCAN+rVV10 converged them, and any other method is a single point on those. RPBE has no dispersion term, so can put a state that dispersion binds, as it does a large adsorbed molecule, far too high. This sort missed our check against the temperatures at which chlorosilanes and TiCl₄ begin to etch fluoride powders, which tests only an order. Over 17 cases, the energy of an atom's whole removal from one flat face in r²SCAN+rVV10 put 28 of 38 like pairs (74%) in the measured order, where the mark was 75% and chance gives 50%. Those cases rest on seven slabs, and no other ligand or sort of surface was tested. With two or more ligands on the atom, one search alone can miss a far lower form. "], "members": [{"member": "1", "note": "[In's share of the crystal] + Hacnac → InF₂(acnac) + HF.", "r²SCAN+rVV10": 2.7, "HSE06-D3(BJ)": 2.35, "rev-vdW-DF2": 2.12, "RPBE": 1.32, "ωB97M-V": 2.51}, {"member": "2", "note": "[In's share of the crystal] + 2 Hacnac → InF(acnac)₂ + 2 HF. Its own record lists a doubt.", "r²SCAN+rVV10": 2.37, "HSE06-D3(BJ)": 2.03, "rev-vdW-DF2": 1.9, "RPBE": 1.33, "ωB97M-V": 2.16}, {"member": "3", "note": "[In's share of the crystal] + 3 Hacnac → In(acnac)₃ + 3 HF. Its own record lists a doubt.", "r²SCAN+rVV10": 2.45, "HSE06-D3(BJ)": 2.13, "rev-vdW-DF2": 2.07, "RPBE": 1.8, "ωB97M-V": 2.2}], "agreement": {"margin": 0.03, "all methods but RPBE": {"on_each_member's_sign": {"agree": 3, "disagree": 0}, "on_each_pair's_order": {"agree": 3, "disagree": 0}}, "all methods": {"on_each_member's_sign": {"agree": 3, "disagree": 0}, "on_each_pair's_order": {"agree": 1, "disagree": 1, "too_close_to_tell": 1}}, "HSE06-D3(BJ) against r²SCAN+rVV10": {"on_each_member's_sign": {"agree": 3, "disagree": 0}, "on_each_pair's_order": {"agree": 3, "disagree": 0}, "mean_difference": -0.337, "mean_absolute_difference_as_percent_of_the_mean_size": 13.4, "mean_absolute_difference_in_changes_between_members_as_percent_of_their_mean_size": 9.1}, "rev-vdW-DF2 against r²SCAN+rVV10": {"on_each_member's_sign": {"agree": 3, "disagree": 0}, "on_each_pair's_order": {"agree": 3, "disagree": 0}, "mean_difference": -0.477, "mean_absolute_difference_as_percent_of_the_mean_size": 19.0, "mean_absolute_difference_in_changes_between_members_as_percent_of_their_mean_size": 60.6}, "ωB97M-V against r²SCAN+rVV10": {"on_each_member's_sign": {"agree": 3, "disagree": 0}, "on_each_pair's_order": {"agree": 3, "disagree": 0}, "mean_difference": -0.217, "mean_absolute_difference_as_percent_of_the_mean_size": 8.6, "mean_absolute_difference_in_changes_between_members_as_percent_of_their_mean_size": 18.2}, "RPBE against r²SCAN+rVV10": {"on_each_member's_sign": {"agree": 3, "disagree": 0}, "on_each_pair's_order": {"agree": 1, "disagree": 1, "too_close_to_tell": 1}, "mean_difference": -1.02, "mean_absolute_difference_as_percent_of_the_mean_size": 40.8, "mean_absolute_difference_in_changes_between_members_as_percent_of_their_mean_size": 221.2}}}]}